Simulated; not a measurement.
{"formula": "Y3Rh8In", "space_group": "R3m", "property": "electric field gradients and quadrupole couplings", "method": {"name": "r²SCAN", "program": "dft", "known_error": "In our tests on 74 crystals, 83 quadrupole couplings of various elements lay typically 10% from the measured ones, and within 25% four times in five, though small ones can be far off."}, "notes": ["The gradients are for atoms at rest. Vzz is the tensor's principal value of largest size. A coupling is the size of eQVzz/h, for the isotope's tabulated quadrupole moment Q (Stone, IAEA, INDC(NDS)-0833, 2021). A site's number counts its element's sites in the structure's order.", "Spin–orbit coupling is left out, which can move the gradients at and beside In. In our tests it moved some heavy elements' by next to nothing, and Bi's in Bi₂Se₃ by over half."], "caution": "Some of these results are doubtful; see the notes after them.", "structure": {"cell": {"a": 5.272, "c": 25.86}, "sites": [["Y", "3a", 0, 0, 0], ["Y", "3a", 0, 0, 0.1277], ["Y", "3a", 0, 0, 0.5075], ["Rh", "3a", 0, 0, 0.3154], ["Rh", "3a", 0, 0, 0.8155], ["Rh", "9b", 0.1672, 0.8328, 0.3986], ["Rh", "9b", 0.167, 0.833, 0.8996], ["In", "3a", 0, 0, 0.63]], "relaxed_in": "r²SCAN", "starting_structure": "a calculated one from the Alexandria database"}, "values": {"sites": {"Y1": {"Vzz_1e21_V_per_m2": 1.24, "asymmetry": 0.0}, "Y2": {"Vzz_1e21_V_per_m2": -0.09, "asymmetry": 0.0}, "Y3": {"Vzz_1e21_V_per_m2": -0.32, "asymmetry": 0.0}, "Rh1": {"Vzz_1e21_V_per_m2": -1.33, "asymmetry": 0.0}, "Rh2": {"Vzz_1e21_V_per_m2": -3.97, "asymmetry": 0.0}, "Rh3": {"Vzz_1e21_V_per_m2": -3.79, "asymmetry": 0.3}, "Rh4": {"Vzz_1e21_V_per_m2": -3.1, "asymmetry": 0.39}, "In": {"Vzz_1e21_V_per_m2": -0.22, "asymmetry": 0.0, "Vzz_axis": "along c (towards a neighbouring Y)", "isotope": "115In", "quadrupole_coupling_size_MHz": 4.04, "highest_NQR_line_MHz": 0.673}}}, "ground_state": {"method": "r²SCAN", "program": "dft", "energy_above_hull_meV_per_atom": 30, "magnetic_order": "none"}, "notes_on_the_results": {"notes": ["At In, a coarser mesh of k-points changes the gradient by 9%.", "By Löwdin's projections, In's p orbital along the axis of Vzz holds 0.72 electrons, and the two across it 0.72 each on average. These counts move charge from anions to cations, so they compare only between sites with like neighbours, and to about 0.03 electron. In our tests an imbalance of under 0.2 electron followed the gradient poorly.", "At Y1, Y2, Y3, Rh1, Rh2, Rh3 and Rh4, a coarser mesh of k-points may change the gradient by up to a quarter, or by 0.04 × 10²¹ V/m² where it is small."]}, "run_times": {"this_property": ["r²SCAN single point with electric field gradients (12 atoms, 864 k-points): 22 s on 16 vCPUs (AMD EPYC).", "r²SCAN single point with electric field gradients (12 atoms, 500 k-points): 51 s on 4 vCPUs (AMD EPYC).", "r²SCAN single point (12 atoms, 500 k-points): 52 s on 4 vCPUs (AMD EPYC).", "Together these used 13 vCPU-minutes."]}}